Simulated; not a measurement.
{"formula": "NaLuP2S6", "space_group": "P-1", "property": "dielectric response", "method": {"name": "r²SCAN perturbation theory, at 0 K", "program": "dft", "known_error": "In our tests against measurements, in r²SCAN, electronic permittivities of main-group and closed-shell compounds were typically 4% too high (65 crystals), and static ones under 20 were 4% off (85, mostly measured at room temperature)."}, "notes": ["The indices and the reflectance, at normal incidence, hold well below the gap and above the vibrations, and the polarisability is by Clausius and Mossotti's relation. A single permittivity is a mean over directions, and the single index and the reflectance follow from the mean electronic permittivity. The principal indices are listed lowest first, and the birefringence is their spread.", "Tensors have x along a and y in the plane of a and b, and a Born tensor is that of the atom at its site's listed position, with a row for each direction of the field. An element's sites are numbered in the structure's order.", "The listed frequencies are harmonic, at Γ and transverse, with each degenerate set given once. Stability away from Γ wasn't calculated.", "The remaining notes are on the crystal's structure and ground state.", "The gap in r²SCAN is typically 20 to 30% too narrow, by our tests."], "structure": {"cell": {"a": 6.841, "b": 7.044, "c": 9.27, "alpha": 86.76, "beta": 87.65, "gamma": 88.15}, "sites": [["Na", "2i", 0.0305, 0.1067, 0.2282], ["Lu", "2i", 0.4643, 0.6164, 0.2386], ["P", "2i", 0.1536, 0.5358, 0.5217], ["P", "2i", 0.4335, 0.8924, 0.9354], ["S", "2i", 0.1635, 0.526, 0.7405], ["S", "2i", 0.1996, 0.7968, 0.0564], ["S", "2i", 0.2049, 0.7918, 0.4233], ["S", "2i", 0.33, 0.3339, 0.4325], ["S", "2i", 0.355, 0.3197, 0.0582], ["S", "2i", 0.3758, 0.0248, 0.7438]], "relaxed_in": "r²SCAN", "starting_structure": "a measured one from the Crystallography Open Database"}, "values": {"static_permittivity": 9.96, "electronic_permittivity": 4.94, "ionic_permittivity": 5.02, "refractive_index": 2.22, "principal_refractive_indices": [2.141, 2.166, 2.358], "birefringence": 0.218, "reflectance_below_the_gap": 0.144, "electronic_polarisability_Å3_per_formula_unit": 30.2, "static_permittivity_tensor": [[9.11, 0.76, 1.42], [0.76, 8.44, -0.4], [1.42, -0.4, 12.3]], "electronic_permittivity_tensor": [[4.63, 0, -0.09], [0, 4.93, -0.42], [-0.09, -0.42, 5.27]], "born_charges_e": [{"site": "Na", "mean": 1.32, "tensor": [[1.47, -0.16, -0.04], [-0.09, 1.32, 0.06], [0.05, 0.17, 1.17]]}, {"site": "Lu", "mean": 3.35, "tensor": [[2.92, -0.23, -0.32], [0.23, 3.32, -0.27], [0.17, -0.78, 3.8]]}, {"site": "P1", "mean": 2.16, "tensor": [[2.12, 0.09, -0.01], [-0.09, 1.75, -0.43], [-0.35, -0.5, 2.59]]}, {"site": "P2", "mean": 2.12, "tensor": [[1.5, -0.09, -0.24], [-0.37, 2.57, -1.18], [-0.24, -0.69, 2.3]]}, {"site": "S1", "mean": -1.57, "tensor": [[-1.82, 0.23, -0.49], [0.29, -0.8, 0.08], [-0.49, 0.09, -2.08]]}, {"site": "S2", "mean": -1.44, "tensor": [[-1.38, -0.04, 0.2], [-0.16, -1.46, 0.59], [0.12, 0.35, -1.48]]}, {"site": "S3", "mean": -1.5, "tensor": [[-1.36, -0.16, 0.57], [-0.07, -1.6, 0.65], [0.51, 0.63, -1.53]]}, {"site": "S4", "mean": -1.44, "tensor": [[-1.6, 0.16, 0.36], [0.12, -1.12, 0.06], [0.32, 0.18, -1.59]]}, {"site": "S5", "mean": -1.55, "tensor": [[-1.01, 0.38, 0.11], [0.4, -2.18, -0.22], [0.1, -0.22, -1.47]]}, {"site": "S6", "mean": -1.45, "tensor": [[-0.84, -0.16, -0.13], [-0.26, -1.79, 0.66], [-0.18, 0.76, -1.71]]}], "infrared_active_frequencies_cm-1": [47, 71, 82, 98, 106, 120, 126, 134, 136, 146, 155, 166, 178, 195, 210, 227, 247, 266, 275, 283, 293, 443, 452, 571, 595, 603, 624], "permittivity_that_each_adds": [0.91, 0.95, 0.02, 0.32, 0.12, 0.52, 0.23, 0.05, 0.25, 0.11, 0.42, 0.05, 0.05, 0.01, 0.07, 0.04, 0.03, 0.11, 0.0, 0.25, 0.12, 0.04, 0.05, 0.05, 0.14, 0.09, 0.01], "other_optical_frequencies_cm-1": [44, 65, 78, 88, 92, 103, 124, 132, 144, 155, 163, 172, 180, 197, 215, 223, 230, 243, 262, 274, 279, 289, 385, 391, 544, 554, 571, 591, 600, 613], "highest_polar_longitudinal_frequency_cm-1": 638}, "ground_state": {"method": "r²SCAN", "program": "dft", "energy_above_hull_meV_per_atom": 0, "magnetic_order": "none"}, "notes_on_the_results": {"notes": ["Of the 5.02 that the ions add to the mean permittivity, 0.95 comes from the vibration at 71 cm⁻¹ (kinetic energy 74% Na and 19% S), 0.91 from that at 47 cm⁻¹ (52% S, 25% Lu and 13% Na) and 0.52 from that at 120 cm⁻¹ (51% Na, 29% S and 15% P). The polar vibrations' mean frequency, weighted by what each adds and taken over inverse squares, is 82 cm⁻¹.", "The lowest optical vibration's kinetic energy is 68% Lu and 27% S, and the highest one's 61% P and 39% S.", "The structure's symmetry forbids piezoelectricity."]}, "run_times": {"this_property": ["r²SCAN DFPT Γ-point phonons, permittivity and Born charges with their ground state (20 atoms, 36 k-points, further k-points of its own for the field's response): 75 s on 16 vCPUs (AMD EPYC)."]}}